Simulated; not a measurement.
{"formula": "Tl2Mn2InSe6", "space_group": "C2/m", "property": "electric field gradients and quadrupole couplings", "method": {"name": "r²SCAN+rVV10", "program": "dft", "known_error": "In our tests on 74 crystals, none a known magnet or with a U, 83 quadrupole couplings lay typically 10% from the measured ones, but small ones can be far off, and in four salts with nearly degenerate d orbitals Fe's Mössbauer splittings were mostly 1.6 to 3 times too large."}, "notes": ["The gradients are for atoms at rest. Vzz is the tensor's principal value of largest size. A coupling is the size of eQVzz/h, for the isotope's tabulated quadrupole moment Q (Stone, IAEA, INDC(NDS)-0833, 2021). A site's number counts its element's sites in the structure's order.", "Spin–orbit coupling is left out, which can move the gradients at and beside Tl and In. In our tests it moved some heavy elements' by next to nothing, and Bi's in Bi₂Se₃ by over half.", "We haven't compared a gradient at Tl with measurement, so the known error doesn't cover it.", "The gradients are those of the magnetic state, whose order, uneven filling of the orbitals or slight distortion can give a site a gradient or an asymmetry that the structure's symmetry forbids. Where it makes a site's atoms differ, the largest is given. An NQR line leaves out the hyperfine field of that order, which would split it.", "The remaining notes are on the crystal's structure and ground state.", "Without a U, r²SCAN+rVV10 can turn an insulating sulfide or selenide with moments into a metal, as r²SCAN did GaV₄S₈ in our tests, though most such metals had no gap in HSE06 either.", "r²SCAN+rVV10 can give a metal moments that are too large, or that the real one lacks, and can choose the wrong order."], "caution": "Some of these results are doubtful; see the notes after them.", "structure": {"cell": {"a": 6.561, "b": 11.378, "c": 7.723, "beta": 104.86}, "sites": [["Tl", "4g", 0, 0.1544, 0], ["Mn", "4h", 0, 0.331, 0.5], ["In", "2c", 0, 0, 0.5], ["Se", "4i", 0.3035, 0, 0.3112], ["Se", "8j", 0.2356, 0.1773, 0.6956]], "relaxed_in": "r²SCAN+rVV10", "starting_structure": "a calculated one from the Alexandria database"}, "values": {"sites": {"Tl": {"Vzz_1e21_V_per_m2": -9.76, "asymmetry": 0.4}, "Mn": {"Vzz_1e21_V_per_m2": 0.28, "asymmetry": 0.22, "isotope": "55Mn", "quadrupole_coupling_size_MHz": 2.25, "highest_NQR_line_MHz": 0.668}, "In": {"Vzz_1e21_V_per_m2": 1.53, "asymmetry": 0.89, "Vzz_axis": "at 51° to its shortest bond (to Se)", "isotope": "115In", "quadrupole_coupling_size_MHz": 28.6, "highest_NQR_line_MHz": 4.44}, "Se1": {"Vzz_1e21_V_per_m2": -7.07, "asymmetry": 0.16}, "Se2": {"Vzz_1e21_V_per_m2": 3.51, "asymmetry": 0.5}}}, "ground_state": {"method": "r²SCAN+rVV10", "program": "dft", "energy_above_hull_meV_per_atom": 45, "magnetic_order": "ferromagnetic"}, "notes_on_the_results": {"notes": ["By Löwdin's projections, In's p orbital along the axis of Vzz holds 0.53 electrons, and the two across it 0.56 each on average. These counts move charge from anions to cations, so they compare only between sites with like neighbours, and to about 0.03 electron. In our tests an imbalance of under 0.2 electron followed the gradient poorly.", "At Tl, Mn, Se1 and Se2, a coarser mesh of k-points may change the gradient by up to a quarter, or by 0.04 × 10²¹ V/m² where it is small.", "Where the asymmetry is near 1, Vzz's sign and axis say little."]}, "run_times": {"this_property": ["r²SCAN+rVV10 single point with electric field gradients, 2 runs (11 atoms, spin-polarised): 37 s (384 k-points) and 3.4 min (720 k-points) on 16 vCPUs.", "r²SCAN+rVV10 single point (11 atoms, 384 k-points, spin-polarised): 47 s on 16 vCPUs (AMD EPYC).", "Together these used 76 vCPU-minutes."]}}